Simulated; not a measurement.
{"formula": "C8H7ClO", "space_group": "P2_12_12_1", "property": "band gap", "method": {"name": "HSE06, without phonons or spin–orbit coupling, but for the values that name the coupling", "program": "dft", "known_error": "In our tests on crystals of molecules or rare-gas atoms, HSE06's gap was 2 to 4.6 eV narrower than our G₀W₀'s and 3.8 narrower than one measured band gap, though 0.3 above one edge of absorption."}, "notes": ["Coordinates of k are in the reciprocal axes of the conventional cell."], "values": {"band_gap_eV": 4.11, "gap_type": "indirect, but nearly direct", "valence_top_at": "zone-boundary point k = (0, 0.5, 0)", "conduction_bottom_at": "Γ", "least_direct_gap_eV": 4.12, "least_direct_gap_at": "Γ", "band_gap_with_spin_orbit_eV": 4.11}, "structure": {"cell": {"a": 3.851, "b": 9.248, "c": 19.352}, "sites": [["C", "4a", 0.0488, 0.123, 0.1358], ["C", "4a", 0.0409, 0.0148, 0.0236], ["C", "4a", 0.105, 0.6108, 0.2153], ["C", "4a", 0.1366, 0.3949, 0.451], ["C", "4a", 0.1268, 0.5032, 0.3373], ["C", "4a", 0.1321, 0.1295, 0.0661], ["C", "4a", 0.2202, 0.3901, 0.3816], ["C", "4a", 0.2214, 0.493, 0.263], ["H", "4a", 0.1237, 0.2126, 0.1687], ["H", "4a", 0.1732, 0.1299, 0.2801], ["H", "4a", 0.1376, 0.7011, 0.8609], ["H", "4a", 0.2098, 0.3081, 0.4856], ["H", "4a", 0.1704, 0.5818, 0.1624], ["H", "4a", 0.2329, 0.7126, 0.229], ["H", "4a", 0.2297, 0.7783, 0.5454], ["O", "4a", 0.1045, 0.6086, 0.7417], ["Cl", "4a", 0.153, 0.0198, 0.9368]], "relaxed_in": "r²SCAN+rVV10", "starting_structure": "a measured one from the Crystallography Open Database"}, "ground_state": {"method": "r²SCAN+rVV10", "program": "dft", "energy_above_hull_meV_per_atom": 198, "band_gap_eV": 2.98, "magnetic_order": "none"}, "notes_on_the_results": {"notes": ["Spin–orbit coupling doesn't change the gap in r²SCAN on this structure, and so is taken not to change HSE06's.", "The remaining notes are on the crystal's structure and ground state.", "Its volume ends 7% smaller than in the measured structure from which it began. The calculation leaves out thermal and zero-point expansion."]}, "run_times": {"this_property": ["HSE06 single point with band energies (68 atoms, 18 k-points, bands at 6 k-points): 80 s on 32 vCPUs (Intel Xeon).", "r²SCAN single point, 2 runs (68 atoms): 17 s (16 k-points) and 45 s (72 k-points) on 16 vCPUs (Intel Xeon).", "r²SCAN single point with band energies, 2 runs (68 atoms, 16 k-points): 14 s (bands at 4 k-points) and 30 s (bands at 42 k-points) on 16 vCPUs (Intel Xeon).", "r²SCAN+SOC single point with band energies (68 atoms, 16 k-points, with a search for the band edges over many further k-points): 1.8 min on 16 vCPUs (AMD EPYC).", "Together these used 1.7 vCPU-hours.", "Of these, the runs added for a study of the band edges with spin–orbit coupling (methods run: r²SCAN, r²SCAN+SOC) used 58 vCPU-minutes.", "A calculation may also rest on runs that weren't added for it."]}}